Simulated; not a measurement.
{"material": "P4₂/mnm TiO₂(100) on Fm-3m Al(110)", "what": "A dielectric film's permittivity, and the inverse capacitance of its ideal interface, calculated in r²SCAN+rVV10", "check_against_measurements": "The interface capacitance from this method failed its check against measurements, so it is only an ideal, abrupt interface's and shouldn't be taken for a real device's. On six measured capacitors it did worse than guessing, being about 60 m²/F too low for two of amorphous Al₂O₃, for which sapphire stood in, and from 7 too low to 9 too high for the others. The permittivities were far better than guessing, but also missed the bars that were set beforehand: the static one through a few crystals with soft modes, and the electronic one narrowly.", "cell": {"method": "Both lattices are from r²SCAN+rVV10 in VASP, and the electrode is strained to fit the film. This is the pair's smallest fit, whose faces needn't be those that would grow. The learned potential PET-MAD, with D3's dispersion, relaxed 32 placings and chose the endings and how the two lie. r²SCAN+rVV10 in our DFT code then relaxed the stack to 0.01 eV/Å, within any symmetry that it nearly had, and with the electrode's last 3 Å held where that potential left it. The DFT runs have no spin. It wasn't searched for unstable modes, and nothing tests whether the two would react.", "film": {"bulk_lattice_lengths_A": [4.587, 4.587, 2.957], "atoms": 150, "thickness_between_outer_atoms_A": 22.9, "plane_at_the_interface_before_relaxing": "5 O"}, "electrode": {"bulk_lattice_lengths_A": [3.978, 3.978, 3.978], "atoms": 42, "thickness_between_outer_atoms_A": 8.8, "plane_at_the_interface_before_relaxing": "6 Al", "strain_in_the_plane": "+4.2% and −3.0%"}, "shortest_distance_across": "1.78 Å, from the electrode's Al to the film's O"}, "with_frozen_ions": {"method": "r²SCAN+rVV10, with electrons and then holes drawn in by a charged sheet over the film. The ions are frozen.", "program": "our DFT code", "no_value": "The gate changed the filling of the film's own levels by more than our limit, which is 2% of the added carriers, with both electrons and holes. That says nothing of a real stack's leakage, since this functional's gaps are too narrow and the levels may belong to the film's cut faces."}, "bulk_crystal": {"method": "The dielectric response of the film's bulk crystal in r²SCAN+rVV10, along the film's normal, at 0 K and in a fixed cell", "program": "our DFT code", "known_error": "Against measurements, the electronic value was 5% too high on average (41 crystals). The static one was a median of 5% off (43), but up to 60% too high where a mode is soft, and over three times too high in rutile.", "warnings": ["Some of these results are doubtful; see the notes after them."], "pressure_at_this_lattice_GPa": -1.0, "static_permittivity": 311.0, "electronic_permittivity": 6.61, "notes_on_the_results": {"warnings": ["The static dielectric tensor may be off by 0.2% because a polar mode is soft. Rerun with .accuracy('high') and without any SCF tolerance, then compare the two tensors."]}}, "structure": {"about": "As relaxed above. The first 150 atoms are the film's.", "cell_in_the_plane_A": [[2.957, 4.587], [-11.83, 4.587]], "symbols": "O Ti O O Ti O O Ti O O Ti O O Ti O O Ti O O Ti O O Ti O O Ti O O Ti O O Ti O O Ti O O Ti O O Ti O O Ti O O Ti O O Ti O O Ti O O Ti O O Ti O O Ti O O Ti O O Ti O O Ti O O Ti O O Ti O O Ti O O Ti O O Ti O O Ti O O Ti O O Ti O O Ti O O Ti O O Ti O O Ti O O Ti O O Ti O O Ti O O Ti O O Ti O O Ti O O Ti O O Ti O O Ti O O Ti O O Ti O O Ti O O Ti O O Ti O Al Al Al Al Al Al Al Al Al Al Al Al Al Al Al Al Al Al Al Al Al Al Al Al Al Al Al Al Al Al Al Al Al Al Al Al Al Al Al Al Al Al", "positions_A": "-8.83 6.31 38.68; -7.35 6.81 37.71; -8.83 8.01 36.92; -7.35 5.62 36.32; -8.83 4.57 35.47; -7.35 8.34 34.58; -8.83 6.06 34.04; -7.35 6.89 33.15; -8.83 7.86 32.26; -7.35 5.55 31.75; -8.83 4.60 30.88; -7.35 8.32 29.96; -8.83 6.03 29.45; -7.35 6.92 28.59; -8.83 7.83 27.66; -7.35 5.54 27.15; -8.83 4.62 26.31; -7.35 8.32 25.36; -8.83 6.02 24.84; -7.34 6.95 24.01; -8.84 7.85 23.07; -7.37 5.56 22.52; -8.84 4.63 21.71; -7.37 8.30 20.75; -8.84 5.96 20.15; -7.39 6.97 19.40; -8.83 7.84 18.34; -7.25 5.68 17.81; -8.86 4.76 17.38; -7.09 8.48 16.13; -5.87 6.31 38.68; -4.39 6.81 37.71; -5.87 8.01 36.92; -4.39 5.62 36.32; -5.87 4.57 35.47; -7.35 3.75 34.58; -5.87 6.06 34.04; -4.39 6.89 33.15; -5.87 7.86 32.26; -4.39 5.56 31.74; -5.87 4.61 30.87; -7.35 3.74 29.96; -5.87 6.03 29.45; -4.39 6.92 28.58; -5.87 7.83 27.66; -4.39 5.54 27.15; -5.87 4.63 26.30; -7.35 3.73 25.36; -5.88 6.02 24.84; -4.40 6.95 24.01; -5.88 7.84 23.06; -4.39 5.55 22.54; -5.87 4.64 21.75; -7.34 3.72 20.77; -5.88 6.01 20.21; -4.43 6.93 19.50; -5.84 7.95 18.50; -4.44 5.69 17.82; -5.82 4.55 17.16; -7.50 4.22 15.80; -2.91 6.31 38.68; -4.39 2.23 37.71; -5.87 3.42 36.92; -1.44 5.62 36.32; -2.91 4.57 35.47; -4.39 3.75 34.58; -2.91 6.06 34.04; -4.39 2.30 33.14; -5.87 3.27 32.26; -1.44 5.56 31.74; -2.91 4.61 30.87; -4.39 3.74 29.96; -2.92 6.03 29.45; -4.40 2.33 28.58; -5.87 3.25 27.66; -1.44 5.54 27.15; -2.92 4.62 26.30; -4.39 3.72 25.36; -2.92 6.02 24.84; -4.41 2.34 24.02; -5.87 3.26 23.07; -1.44 5.55 22.53; -2.92 4.59 21.76; -4.40 3.73 20.77; -2.94 6.01 20.22; -4.39 2.31 19.51; -5.89 3.29 18.41; -1.43 5.65 18.00; -2.93 4.64 17.32; -4.30 3.85 16.10; 0.04 1.73 38.68; -10.31 6.82 37.71; 0.04 3.42 36.92; -10.31 5.62 36.32; -8.83 9.16 35.47; 1.52 3.75 34.58; 0.04 1.47 34.04; 1.52 2.30 33.15; 0.04 3.27 32.26; -10.31 5.55 31.75; 0.04 0.02 30.88; 1.52 3.74 29.96; 0.04 1.44 29.45; 1.52 2.33 28.59; 0.04 3.25 27.66; -10.31 5.54 27.15; 0.04 0.02 26.32; 1.52 3.72 25.37; 0.04 1.42 24.85; 1.54 2.35 24.03; 0.04 3.24 23.07; -10.30 5.56 22.52; 0.04 0.04 21.74; 1.53 3.73 20.74; 0.05 1.42 20.20; 1.55 2.41 19.40; -0.01 3.33 18.46; -10.42 5.69 17.82; -8.82 9.17 16.97; 1.32 3.74 16.11; -2.91 1.72 38.68; -1.44 2.23 37.71; -2.91 3.42 36.92; -1.44 1.03 36.32; 0.04 4.57 35.47; -1.44 3.75 34.58; -2.91 1.47 34.04; -1.44 2.30 33.14; -2.91 3.27 32.26; -1.44 0.97 31.74; 0.04 4.61 30.87; -1.44 3.74 29.96; -2.92 1.44 29.45; -1.44 2.33 28.58; -2.91 3.25 27.66; -1.44 0.95 27.15; 0.04 4.61 26.31; -1.44 3.72 25.36; -2.92 1.43 24.85; -1.44 2.32 24.04; -2.91 3.25 23.07; -1.44 0.96 22.54; 0.04 4.59 21.76; -1.44 3.71 20.76; -2.90 1.42 20.23; -1.40 2.31 19.47; -2.91 3.28 18.48; -1.43 1.06 17.77; 0.04 4.64 17.22; -1.57 4.45 15.93; -2.10 5.48 6.00; -4.56 5.48 7.29; -5.54 7.78 8.76; -4.57 5.49 10.15; -5.55 7.75 11.64; -4.55 5.49 13.11; -5.96 7.88 14.83; 1.35 3.18 6.00; -1.11 3.19 7.29; -2.09 5.49 8.76; -1.11 3.20 10.10; -2.09 5.48 11.51; -1.09 3.19 12.91; -1.94 5.30 14.35; -7.03 5.48 6.00; -9.49 5.48 7.29; 1.36 3.19 8.76; -9.47 5.48 10.15; 1.38 3.18 11.51; -9.47 5.47 13.03; 1.34 3.27 14.39; -3.58 3.18 6.00; -6.04 3.19 7.29; -7.02 5.49 8.76; -6.04 3.19 10.12; -7.03 5.48 11.55; -6.06 3.14 12.94; -7.07 5.39 14.36; -0.13 0.89 6.00; 0.37 5.48 7.29; -3.57 3.19 8.76; 0.37 5.49 10.14; -3.59 3.20 11.55; 0.39 5.54 13.00; -3.84 3.21 14.46; -5.55 7.77 6.00; -8.01 7.77 7.29; -0.12 0.90 8.76; -7.98 7.77 10.12; -0.09 0.89 11.48; -8.07 7.77 12.99; -0.10 0.99 14.20"}, "run_times": ["structure search with the learned potential PET-MAD and D3 (192 atoms): 328 s on 16 vCPUs (AMD EPYC).", "r²SCAN+rVV10 relaxation of the stack in our DFT code (192 atoms): 689 s on 32 vCPUs (AMD EPYC).", "r²SCAN+rVV10 gating of the stack with frozen ions in our DFT code, 2 runs (192 atoms): 478 to 575 s each on 32 vCPUs (AMD EPYC).", "r²SCAN+rVV10 dielectric response of the bulk crystal in our DFT code (6 atoms): 30 s on 16 vCPUs (Intel Xeon)."]}